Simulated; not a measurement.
{"formula": "BaRuO3", "space_group": "R-3m", "property": "the optical frequencies, with the atoms that move in each", "method": {"name": "lattice dynamics at Γ, starting from the crystal as relaxed in LAK", "program": "VASP 6.6.1", "run_in": "LAK", "as_run": ["VASP calculated the vibrations at Γ from displacements in LAK, for the relaxed crystal, in its magnetic order and averaged over that order's domains."], "in_general": "The harmonic frequencies at the zone centre of the primitive cell are calculated in the ground state's own method and magnetic order, for a metal or an insulator. They leave out the longitudinal shift, anharmonicity and the rest of the zone, so they can't show that a crystal is stable. Against 15 or more crystals' measurements, r²SCAN's and HSE06's highest frequency was typically 2 or 3% off, more if soft. Our DFT code gives the force constants, or VASP the forces on displaced atoms, from which our own scripts take them. The scripts impose the crystal's symmetry and the acoustic sum rule, and find the modes."}, "notes": ["VASP calculated the vibrations at Γ from displacements in LAK, for the relaxed crystal, in its magnetic order and averaged over that order's domains."], "structure": {"cell": {"a": 5.847, "c": 21.897}, "sites": [["Ba", "3a", 0, 0, 0], ["Ba", "6c", 0, 0, 0.2181], ["Ru", "3b", 0, 0, 0.5], ["Ru", "6c", 0, 0, 0.3832], ["O", "9e", 0.5, 0, 0], ["O", "18h", 0.1551, 0.8449, 0.5589]], "relaxed_in": "LAK", "starting_structure": "a calculated one from the Materials Project"}, "values": {"lowest_optical_vibration_at_Γ_in_cm⁻¹": 46, "highest_vibration_at_Γ_without_the_longitudinal_shift_in_cm⁻¹": 616}, "notes_on_the_results": {"notes": ["Optical vibrations at Γ in cm⁻¹, each with the element that has the largest share of its kinetic energy: 46 (×2, 66% O), 69 (57% Ba), 83 (94% Ba), 83 (99% Ba), 101 (×2, 97% Ba), 111 (×2, 78% Ba), 122 (×2, 57% Ba), 154 (100% O), 178 (100% O), 188 (×2, 64% Ru), 212 (×2, 65% Ru), 254 (84% Ru), 282 (67% O), 286 (100% O), 298 (×2, 87% O), 305 (58% Ru), 314 (×2, 75% O), 344 (×2, 91% O), 367 (×2, 100% O), 388 (×2, 96% O), 405 (77% O), 456 (87% O), 510 (×2, 79% O), 515 (×2, 91% O), 535 (84% O), 565 (×2, 98% O), 592 (96% O), 616 (98% O). In a polar crystal these are the transverse frequencies.", "Each element's frequency in cm⁻¹, if one of its atoms moved in every primitive cell, all in step, with the other atoms held, as a root mean square over sites and directions: Ba 93, Ru 270 and O 392. The root mean square of all the frequencies at Γ, with the three acoustic ones as zero, is 330 cm⁻¹."]}, "run_times": {"this_calculation": ["VASP, LAK forces in one displaced cell for Γ phonons, 54 runs (30 atoms, 96 k-points, spin-polarised): 26 min to 3.2 h each on 16 vCPUs, summing to 50 h."]}}